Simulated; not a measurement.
{"formula": "Hf4ZnC2P", "space_group": "P-6m2", "property": "plasma frequency and Fermi velocity", "method": {"name": "r²SCAN", "program": "The DFT code and BoltzTraP2 26.3.1", "known_error": "In our tests on 28 metals, its plasma frequencies missed the measured ones by 13% in the median and were mostly too high, most of all in the magnets Fe and FeSn, at 1.7 and 2.6 times the measured."}, "notes": ["BoltzTraP2 interpolated the bands from 300 irreducible k-points. The sums over the Fermi surface are at 300 K, without spin–orbit coupling. The plasma frequency is Drude's, unscreened. All electrons are taken to have one mean free path λ, which isn't calculated. Correlations that make electrons heavier are left out."], "values": {"plasma_frequency_eV": 3.93, "rms_fermi_velocity_1e5_m_per_s": 4.62, "resistivity_times_mean_free_path_1e-16_ohm_m2": 15.5, "lowest_plasma_frequency_eV": 1.42, "highest_plasma_frequency_eV": 4.7, "resistivity_times_mean_free_path_along_best_axis_1e-16_ohm_m2": 10.9, "resistivity_times_mean_free_path_along_worst_axis_1e-16_ohm_m2": 103}, "structure": {"cell": {"a": 3.344, "c": 13.006}, "sites": [["Hf", "2g", 0, 0, 0.3638], ["Hf", "2h", "1/3", "2/3", 0.1705], ["Zn", "1a", 0, 0, 0], ["C", "2i", "2/3", "1/3", 0.2657], ["P", "1d", "1/3", "2/3", 0.5]], "relaxed_in": "r²SCAN", "starting_structure": "a calculated one from the Open Quantum Materials Database"}, "ground_state": {"method": "r²SCAN", "program": "dft", "energy_above_hull_meV_per_atom": 98, "magnetic_order": "none"}, "notes_on_the_results": {"notes": ["The plasma frequency is 4.70 eV in the ab plane and 1.42 along c, with a root mean square of 3.93. On their own k-mesh, these sums have 0.43 states per eV and atom at the Fermi level.", "The resistivity times λ is 10.9 × 10⁻¹⁶ Ω m² in the ab plane and 103 along c, with a harmonic mean of 15.5."]}, "run_times": {"this_property": ["r²SCAN single point with band energies, 2 runs (8 atoms, 432 k-points): 22 s (bands at 72 k-points) and 28 s (bands at 132 k-points) on 4 vCPUs (AMD EPYC).", "r²SCAN single point with band energies, 3 runs (8 atoms, 432 k-points): from 13 s to 23 s (both of those: bands at 320 k-points) on 16 vCPUs (AMD EPYC), summing to 52 s.", "BoltzTraP2, band interpolation and Boltzmann transport, 3 runs (8 atoms, 6 bands): from 6 s (72 irreducible k-points) to 9 s (300 irreducible k-points) on 4 vCPUs (Intel Xeon), summing to 21 s.", "Together these used 19 vCPU-minutes."]}}